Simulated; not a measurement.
{"formula": "Ca2ScSbO6", "space_group": "P2_1/c", "property": "Seebeck coefficient against doping and temperature", "of": {"carriers": "electrons"}, "method": {"name": "Boltzmann equation at a constant relaxation time, on r²SCAN's bands with spin–orbit coupling", "program": "The DFT code and BoltzTraP2 26.3.1"}, "notes": ["BoltzTraP2 interpolated the bands from 270 k-points that symmetry leaves distinct, and misses further points near the edges by about 2 meV.", "Each mass is that of one parabolic band with as many electrons and the same conductivity or Seebeck coefficient.", "The values without an axis are for grains of all orientations side by side. In so low a symmetry the axes are the conductivity's principal ones, which are found anew at each doping and temperature.", "While one sign of carrier conducts, the coefficient depends on how the relaxation time changes with energy, and not on its length. The second set of values has scattering in proportion to the density of states, which in doped crystals missed measurements by more, nearly always falling short, and sometimes had the wrong sign.", "Doping only moves the Fermi level in the static crystal's bands, which is crude at 10²¹ per cm³. Phonon drag and polarons are left out, and whether the crystal can be so doped or so heated isn't calculated.", "The remaining notes are on the crystal's structure and ground state.", "The gap in r²SCAN is typically 20 to 30% too narrow, by our tests."], "caution": "Some of these results are doubtful; see the notes after them.", "structure": {"cell": {"a": 5.49, "b": 5.643, "c": 9.582, "beta": 124.96}, "sites": [["Ca", "4e", 0.2624, 0.05, 0.7497], ["Sc", "2a", 0, 0, 0], ["Sb", "2d", 0.5, 0, 0.5], ["O", "4e", 0.1615, 0.0329, 0.2574], ["O", "4e", 0.2583, 0.6974, 0.049], ["O", "4e", 0.3582, 0.211, 0.0519]], "relaxed_in": "r²SCAN", "starting_structure": "a calculated one from the Materials Project"}, "values": {"net_doping_per_cm3": [1e+18, 1e+19, 1e+20, 1e+21], "seebeck_coefficient_microvolt_per_K": {"300 K": [-479, -286, -140, -52], "600 K": [-615, -419, -238, -98], "900 K": [-688, -491, -299, -133]}, "seebeck_coefficient_with_scattering_by_density_of_states_microvolt_per_K": {"300 K": [-404, -212, -55, -20], "600 K": [-510, -314, -137, -44], "900 K": [-583, -386, -200, -71]}, "seebeck_coefficient_by_axis_microvolt_per_K": {"best conducting": {"300 K": [-479, -286, -137, -53], "600 K": [-614, -417, -236, -100], "900 K": [-688, -490, -298, -133]}, "second": {"300 K": [-476, -284, -137, -49], "600 K": [-611, -415, -234, -94], "900 K": [-684, -486, -295, -130]}, "third": {"300 K": [-482, -290, -146, -52], "600 K": [-622, -426, -244, -99], "900 K": [-694, -496, -304, -135]}}, "conductivity_over_relaxation_time_1e18_per_ohm_m_s": {"300 K": [0.036, 0.35, 3.4, 30], "600 K": [0.033, 0.33, 3.2, 28], "900 K": [0.03, 0.3, 3.0, 27]}, "conductivity_over_relaxation_time_by_axis_1e18_per_ohm_m_s": {"best conducting": {"300 K": [0.043, 0.43, 4.1, 35], "600 K": [0.04, 0.39, 3.8, 33], "900 K": [0.036, 0.36, 3.5, 32]}, "second": {"300 K": [0.036, 0.35, 3.4, 28], "600 K": [0.032, 0.32, 3.1, 26], "900 K": [0.029, 0.29, 2.8, 25]}, "third": {"300 K": [0.028, 0.28, 2.8, 26], "600 K": [0.027, 0.27, 2.7, 25], "900 K": [0.026, 0.26, 2.6, 24]}}, "fermi_level_above_the_conduction_band_bottom_eV": {"300 K": [-0.07, -0.01, 0.08, 0.26], "600 K": [-0.22, -0.1, 0.04, 0.25], "900 K": [-0.39, -0.21, -0.03, 0.22]}, "conductivity_mass_in_electron_masses": {"300 K": [0.79, 0.79, 0.82, 0.95], "600 K": [0.85, 0.85, 0.87, 1.0], "900 K": [0.93, 0.93, 0.94, 1.1]}, "seebeck_mass_in_electron_masses": {"300 K": [0.89, 0.91, 1.2, 1.7], "600 K": [1.3, 1.3, 1.4, 1.8], "900 K": [1.5, 1.5, 1.6, 1.7]}, "highest_power_factor_over_relaxation_time_1e10_W_per_m_K2_s": {"300 K": 9.2, "600 K": 28, "900 K": 47}, "doping_at_that_power_factor_per_cm3": {"300 K": 4e+20, "600 K": 7e+20, "900 K": 9e+20}, "seebeck_coefficient_at_that_power_factor_microvolt_per_K": {"300 K": -85, "600 K": -120, "900 K": -143}, "with_a_coefficient_of_at_least_100_microvolt_per_K": {"highest_power_factor_over_relaxation_time_1e10_W_per_m_K2_s": {"300 K": 9.0}, "doping_at_that_power_factor_per_cm3": {"300 K": 3e+20}, "seebeck_coefficient_at_that_power_factor_microvolt_per_K": {"300 K": -100}}, "gap_of_these_bands_eV": 4.6}, "ground_state": {"method": "r²SCAN", "program": "dft", "energy_above_hull_meV_per_atom": 0, "magnetic_order": "none"}, "notes_on_the_results": {"notes": ["The bands have a gap of 4.60 eV, against a gap of 4.60 eV without spin–orbit coupling.", "Within 0.3 eV of their bottom, the conduction bands have minima at Γ (one valley) and at the zone-boundary point k = (0.5, 0.5, −0.5) (one valley, shared by 2 bands, 0.10 eV higher). Here k is in the reciprocal axes of the conventional cell. Valleys with a barrier of under 15 meV between them count as one.", "The highest power factor is sought among the dopings of 10¹⁷ to 10²¹ per cm³ that give the coefficient the carriers' own sign, and leave the Fermi level within 0.5 eV of the gap. At 300 K its coefficient is under 100 μV/K in size, so the carriers' own conduction of heat would leave a poor thermoelectric."], "on_the_method": {"known_error": "In our only tests with gaps over 1 eV in r²SCAN, on three oxides and TiCoSb, whose gaps reach 2.2 eV, it fell short of all 14 measured coefficients, typically by a third."}}, "run_times": {"this_property": ["r²SCAN+SOC single point with band energies, 3 runs (20 atoms, 36 k-points): from 33 s (bands at 40 k-points) to 93 s (bands at 222 k-points) on 16 vCPUs (AMD EPYC), summing to 2.7 min.", "BoltzTraP2, band interpolation and Boltzmann transport (20 atoms, 20 bands, 270 irreducible k-points): 6 s on 4 vCPUs (AMD EPYC).", "BoltzTraP2, band interpolation and search for valleys (20 atoms, 20 bands, 270 irreducible k-points): 3 s on 4 vCPUs (AMD EPYC).", "Together these used 44 vCPU-minutes."]}}